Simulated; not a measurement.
{"formula": "Rb4ThMo4O16", "space_group": "C2/c", "property": "point defect", "of": {"defect": "interstitial O"}, "method": {"name": "HSE06 supercell at one k-point, with the atoms held where r²SCAN left them after a search in PBEsol, and corrected for its size", "program": "VASP 6.6.1, with our DFT code for the band gap and the permittivities, and pydefect 0.10.1 for the correction"}, "notes": ["Charges from +2 to −2 were calculated, in a supercell of 100 atoms whose images lie 12.8 Å apart. There, at one mean-value k-point, away from Γ, VASP relaxed 17 defect structures with PBEsol, and then, with r²SCAN, the best at each charge that the defect held. A relaxation stops, often at its first step in the second functional, once it is predicted to gain under 4 meV more in the first or 8 meV in the second, and that gain is counted. One that runs out of steps may have up to 50 meV left. The size correction (after Kumagai and Oba) uses a static permittivity of 7.3 to 10.3 by axis.", "Each charge's spin was chosen at a k-point that splits degenerate levels, and in PBEsol unless another came close there, so a higher one may be the true one. Only its likeliest places were calculated, so a lower one may have been missed. Only the nearest neighbours are listed, so longer bonds may be left out.", "The remaining notes are on the crystal's structure and ground state.", "In a wide-gap oxide of Ti, V, Nb, Ta, Mo or W, the gap in r²SCAN is typically 0 to 15% below the measured edge of absorption, by our tests."], "caution": "Some of these results are doubtful; see the notes after them.", "structure": {"cell": {"a": 26.921, "b": 6.39, "c": 11.408, "beta": 114.05}, "sites": [["Rb", "8f", 0.1106, 0.2483, 0.2058], ["Rb", "8f", 0.2253, 0.2523, 0.6494], ["Th", "4e", 0, 0.7475, 0.25], ["Mo", "8f", 0.0509, 0.2453, 0.474], ["Mo", "8f", 0.1637, 0.2176, 0.9182], ["O", "8f", 0.0027, 0.0535, 0.381], ["O", "8f", 0.0318, 0.362, 0.5919], ["O", "8f", 0.0554, 0.4408, 0.3678], ["O", "8f", 0.0911, 0.1583, 0.8393], ["O", "8f", 0.114, 0.1328, 0.5546], ["O", "8f", 0.1806, 0.4221, 0.8389], ["O", "8f", 0.1834, 0.2852, 0.0804], ["O", "8f", 0.1976, 0.01, 0.4051]], "relaxed_in": "r²SCAN", "starting_structure": "a measured one from the Crystallography Open Database"}, "values": {"host_band_gap_eV": 5.15, "stable_charges": [2, 1, 0, -2], "transition_levels": [{"charges": "+2/+1", "above_valence_band_eV": 0.22, "below_conduction_band_eV": 4.93}, {"charges": "+1/0", "above_valence_band_eV": 1.44, "below_conduction_band_eV": 3.71}, {"charges": "0/-2", "above_valence_band_eV": 3.15, "below_conduction_band_eV": 1.99}]}, "ground_state": {"method": "r²SCAN", "program": "our DFT code", "energy_above_hull_meV_per_atom": 0, "magnetic_order": "none"}, "notes_on_the_results": {"notes": ["VASP then ran HSE06 on five of the defect's structures and on the perfect cell, with the atoms held. Those are the states that were stable in r²SCAN or might become so, and the hybrid hasn't tested any other charge. The valence-band top is the perfect cell's highest level, moved by r²SCAN's step from its k-point to the true top, and the gap of 5.1 eV is HSE06's by our DFT code. These values leave out spin–orbit coupling, which hardly changes the ground state's gap.", "As the Fermi level rises through the gap, the defect's charge goes from +2 to +1, then 0, then −2. (+2/+1) lies 0.22 eV above the valence-band top and 4.93 eV below the conduction-band bottom. (+1/0) lies 1.44 eV above the valence-band top and 3.71 eV below the conduction-band bottom. (0/−2) lies 3.15 eV above the valence-band top and 1.99 eV below the conduction-band bottom. It takes more than one electron at once (negative U), and there the charge −1 lies 0.23 eV higher.", "Counting from the valence-band top, the study from r²SCAN's energies, in the same gap, has (+2/+1) at 0.11 eV; (+1/0) at 1.45 eV; (0/−2) at 2.95 eV.", "At a charge of −2, it has 1 Mo at 1.78 Å, and one O atom has moved 0.9 Å away from it. At a charge of 0, it has 1 O at 1.51 Å. At a charge of +1, with one unpaired electron and 92% of the atoms' spin on two O, it has 1 O at 1.37 Å. At a charge of +2, it has 2 O at 1.45 to 1.47 Å, and 2 O atoms have moved 2.0 to 2.2 Å off their sites.", "At a charge of +2, HSE06 leaves a force of 1.8 eV/Å, net of any in the perfect cell, on an atom, so that state might gain up to some tenths of an eV by relaxing.", "That near the valence-band top, and at so high a charge, (+2/+1) may not lie in the gap at all, given the error of the correction for the cell's size.", "In the study in r²SCAN, the last hole at a charge of +2 is bound hardly more deeply, if at all, than one that traps itself in the perfect crystal, which gains 0.89 eV with its self-interaction avoided. So it may belong or pass to the host, and that charge may not be stable. In such a compound of Mo, HSE06's gap may be too wide as well as too narrow, and the levels' depths err with it."], "on_the_method": {"known_error": "This sort of defect wasn't checked systematically, but donors' levels deeper than 0.1 eV were 0.3 eV from measured ones on average, and anion vacancies' 0.5 eV."}}, "run_times": {"this_property": ["Our DFT code, r²SCAN single point (50 atoms, 15 k-points): 12 s on 16 vCPUs (AMD EPYC).", "Our DFT code, HSE06 single point with band energies (50 atoms, 9 k-points, bands at 4 k-points): 6.1 min on 32 vCPUs (AMD EPYC).", "Our DFT code, r²SCAN single point with band energies (50 atoms, 36 k-points, bands at 4 k-points): 22 s on 16 vCPUs (AMD EPYC).", "Our DFT code, r²SCAN DFPT Γ-point phonons, permittivity and Born charges with their ground state (50 atoms, 15 k-points, further k-points of its own for the field's response): 4.4 min on 16 vCPUs (AMD EPYC).", "pydefect, finite-size charge corrections, 20 runs: 2 to 4 s each on 4 vCPUs, summing to 53 s.", "Its runs, timed or not, include those on the perfect crystal, and the semilocal search for the defect's structures."]}}